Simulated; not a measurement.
{"formula": "La3Cu3Sb4", "space_group": "I-43d", "property": "doping limits", "method": {"name": "r²SCAN supercells of the charged native defects, at one k-point, corrected for their size, and set against HSE06's band edges", "program": "VASP 6.6.1, with our DFT code for the band edges and the permittivity, and pydefect 0.10.1 for the correction", "known_error": "Where two crystals' limits differed by 0.75 eV or more, the one with the lower value had reached the higher measured carrier density in 26 of 26 p-type pairs, mostly against three oxides, and 36 of 47 n-type ones, and in wide gaps the limits can be too hopeful by 0.7 eV or more."}, "notes": ["A limit is the Fermi level at which the first of these native defects costs nothing, and says nothing of whether a dopant dissolves or is shallow."], "caution": "The crystal's structure or ground state is in some doubt; see the notes after the results.", "structure": {"cell": {"a": 9.888}, "sites": [["La", "12a", 0.375, 0, 0.25], ["Cu", "12b", 0.875, 0, 0.25], ["Sb", "16c", 0.0779, 0.0779, 0.0779]], "relaxed_in": "r²SCAN", "starting_structure": "a calculated one from the Materials Project"}, "values": {"host_band_gap_eV": 0.54, "p_type_limit_above_valence_band_eV": -0.59, "n_type_limit_below_conduction_band_eV": 0.06, "growth_for_these_limits": "the best for each doping", "are_only_lower_bounds": true}, "ground_state": {"method": "r²SCAN", "program": "our DFT code", "energy_above_hull_meV_per_atom": 0, "magnetic_order": "none"}, "notes_on_the_results": {"notes": ["The limits are from vacancies of La, Cu and Sb; interstitial La, Cu and Sb; the antisites Sb on La, Sb on Cu, La on Sb, La on Cu, Cu on Sb and Cu on La. Net charges are in brackets, with any spin. With its electrons paired, each is taken at its usual charges, or, if it has none, at growing charges of both signs, up to one that is too great for it, and beyond 4 only as far as its ions' full charges lead. Unpaired electrons are tried where one of those states has a level for them. A listed state needn't be the defect's stable one anywhere in the gap, and at a high charge may include carriers that the host traps beside it. The supercell has 60 atoms, and its images lie 9.9 Å apart. There, at one mean-value k-point, away from Γ, VASP relaxed 96 defect structures with PBEsol, and then, with r²SCAN, each defect's best at each charge that it held. A relaxation stops, often at its first step in the second functional, once it is predicted to gain under 4 meV more in the first or 8 meV in the second, and that gain is counted. One that runs out of steps may have up to 50 meV left. The size correction (after Kumagai and Oba) uses a static permittivity of 25, from our DFT code's perturbation theory with r²SCAN. That functional gives this crystal a direct gap of only 0.43 eV, so the permittivity is a rough one, from a coarse k-mesh that avoids the points of high symmetry.", "Aligned by the mean electrostatic potential, HSE06's valence-band top lies 0.15 eV below r²SCAN's, and its conduction-band bottom 0.02 eV below r²SCAN's, whose gap is 0.41 eV with the supercell's settings. These values leave out spin–orbit coupling, which narrows the ground state's gap by 0.10 eV. The chemical potentials are bounded by the crystal's competing phases, calculated in our DFT code with r²SCAN at 0 K. Any lower form of its own formula is ignored.", "p-type limit: −0.59 eV, counted from the valence-band top into the gap, and so inside the band. Only with the Fermi level there would Sb on Cu (4+) cost nothing. This is in the growth that favours p-type doping most, with chemical potentials, counted from the elements at 0 K, of −2.75 eV for La, 0.00 eV for Cu and −0.32 eV for Sb, in equilibrium with elemental Cu and solid LaSb from the Materials Project.", "In that growth, with the Fermi level at the valence-band top, the formation energies, in the order in which the donors would pin it, are 2.37 eV for Sb on Cu (4+), 2.08 eV for Sb on Cu (3+, spin 1/2), 2.47 eV for the Sb vacancy (3+), 1.96 eV for Sb on Cu (2+), 1.01 eV for interstitial Cu (+), 6.14 eV for La on Sb (6+), 2.12 eV for Cu on Sb (2+), 5.46 eV for La on Sb (5+, spin 1/2), 2.31 eV for the Sb vacancy (2+, spin 1/2), 3.78 eV for interstitial Sb (3+), 5.08 eV for La on Sb (4+, spin 1), 5.10 eV for interstitial La (4+, spin 1/2), 4.67 eV for La on Sb (3+, spin 3/2), 5.40 eV for interstitial La (3+, spin 1), 3.66 eV for interstitial Sb (2+, spin 1/2), 2.20 eV for Cu on Sb (+, spin 1/2), 2.35 eV for Sb on Cu (+, spin 1/2), 4.76 eV for La on Cu (2+), 2.38 eV for the Sb vacancy (+), 4.78 eV for La on Sb (2+, spin 1), 5.86 eV for interstitial La (2+, spin 1/2), 3.73 eV for interstitial Sb (+), 4.90 eV for La on Sb (+, spin 1/2), 5.14 eV for La on Cu (+, spin 1/2) and 6.48 eV for interstitial La (+). Where a defect costs more at a greater charge, by these energies it never takes that charge with the Fermi level in the gap. Sb on Cu (4+) has 4 Sb at 3.00 Å and 4 La at 3.18 to 3.23 Å, where Cu had 4 Sb at 2.74 Å and 4 La at 3.03 Å.", "n-type limit: 0.06 eV, counted from the conduction-band bottom into the gap. With the Fermi level there, the Cu vacancy (−) costs nothing. By HSE06's edges that is too near the edge to tell whether n-type doping is hindered. This is in the same growth.", "In that growth, with the Fermi level at the conduction-band bottom, the formation energies, in the order in which the acceptors would pin it, are −0.06 eV for the Cu vacancy (−), 1.67 eV for the La vacancy (3−), 1.97 eV for the La vacancy (2−, spin 1/2), 2.14 eV for Cu on La (2−), 2.52 eV for Sb on La (2−), 2.62 eV for Cu on Sb (2−), 4.14 eV for the Sb vacancy (3−), 3.55 eV for the Sb vacancy (2−, spin 1/2), 2.04 eV for Sb on La (−, spin 1/2), 2.46 eV for Cu on Sb (−, spin 1/2), 3.14 eV for the Sb vacancy (−), 5.43 eV for interstitial Sb (−) and 5.72 eV for La on Sb (−, spin 1/2). Where a defect costs more at a greater charge, by these energies it never takes that charge with the Fermi level in the gap. Around the Cu vacancy (−), its 4 nearest Sb (at first 2.74 Å away) move about 0.05 Å outwards, and its 4 nearest La (at first 3.03 Å away) move about 0.15 Å inwards.", "Sb on La (2+), Sb on La (+), Cu on Sb (4+) and Cu on Sb (3+) are left out, since each doesn't hold that charge here, and takes electrons from the valence band or from distant atoms. Interstitial Sb (3−), interstitial Sb (2−), Sb on La (4−), Sb on La (3−), La on Sb (2−), Cu on Sb (4−) and Cu on Sb (3−) are left out, since each doesn't hold that charge here, and gives electrons to the conduction band or to distant atoms. Cu on La (3−) is left out, since it gave no energy, so a limit may in truth lie deeper in the gap. Whether a defect holds a charge was tested only in PBEsol or r²SCAN, so a state that is left out might be held with the Fermi level between r²SCAN's band edge and HSE06's. The p-type limit lies beyond r²SCAN's own band edge, so such a state could pin the Fermi level sooner. A hole or an electron in a wide orbital that is made of a band's own states is taken to move with that band's edge from r²SCAN to HSE06. The formation energies above include that change, which is 0.31 eV for the Sb vacancy (3+), 0.15 eV for the Sb vacancy (2+, spin 1/2), 0.31 eV for interstitial Sb (3+), 0.15 eV for interstitial Sb (2+, spin 1/2), −0.05 eV for interstitial La (3+, spin 1), −0.09 eV for interstitial La (+), −0.02 eV for interstitial La (4+, spin 1/2), −0.07 eV for interstitial La (2+, spin 1/2), 0.31 eV for Sb on Cu (4+), 0.15 eV for Sb on Cu (3+, spin 1/2), 0.15 eV for La on Sb (2+, spin 1), 0.46 eV for La on Sb (4+, spin 1), 0.92 eV for La on Sb (6+), 0.15 eV for La on Sb (3+, spin 3/2), 0.61 eV for La on Sb (5+, spin 1/2), 0.31 eV for Cu on Sb (2+), 0.15 eV for Cu on Sb (+, spin 1/2), −0.09 eV for the Sb vacancy (3−), −0.05 eV for the Sb vacancy (−), −0.07 eV for the Sb vacancy (2−, spin 1/2), 0.15 eV for the La vacancy (2−, spin 1/2), −0.05 eV for Sb on La (2−), −0.02 eV for Sb on La (−, spin 1/2), −0.02 eV for La on Sb (−, spin 1/2) and −0.05 eV for Cu on Sb (2−).", "The remaining notes are on the crystal's structure and ground state.", "The ground state's band edges weren't searched for again with spin–orbit coupling, so its gap with that may be too wide.", "In r²SCAN, a gap as narrow as this crystal's is often half the real one, or less."]}, "run_times": {"this_property": ["Our DFT code, r²SCAN single point (20 atoms, 3×3×3 k-mesh): 12 s on 4 vCPUs (Intel Xeon 6975P-C).", "Our DFT code, HSE06 single point with band energies (20 atoms, 32 k-points, bands at 1 k-point): 5.2 min on 16 vCPUs (Intel Xeon).", "Our DFT code, r²SCAN single point with band energies (20 atoms, 4×4×4 k-mesh, bands at 4 k-points): 39 s on 4 vCPUs (Intel Xeon).", "Our DFT code, r²SCAN DFPT permittivity and Born charges with their ground state (20 atoms, 3×3×3 k-mesh): 15 min on 16 vCPUs (Intel Xeon).", "Our DFT code, r²SCAN DFPT Γ-point phonons with their ground state (20 atoms, 3×3×3 k-mesh): 24 min on 16 vCPUs (AMD EPYC).", "pydefect, finite-size charge corrections, 145 runs: 1 to 5 s each on 4 vCPUs, summing to 6.0 min.", "Its runs, timed or not, include those on the perfect crystal, and any on an element, but not those behind its hull of competing phases."]}}